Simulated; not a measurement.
{"formula": "Mg2CoRh5B2", "space_group": "P4/mbm", "property": "dilute substitutional solute", "of": {"solute": "Ge"}, "method": {"name": "r²SCAN supercell, relaxed in a fixed cell and corrected for its strain", "program": "dft", "known_error": "In pure non-magnetic metals, plain r²SCAN missed 22 measured heats of solution by 0.13 eV on average and up to 0.5, 32 changes of volume by 0.6 Å³ and up to 3.8, with transition metals' the worst, and 18 bindings with a vacancy by 0.07 eV and up to 0.2, and all three heats at saturation were 0.3 to 0.7 eV too high; no compound was checked; no magnet was checked in this functional."}, "notes": ["An element's sites are numbered in the order in which the structure lists them.", "The remaining notes are on the crystal's structure and ground state.", "r²SCAN can give a metal moments that are too large, or that the real one lacks, and can choose the wrong order."], "structure": {"cell": {"a": 9.312, "c": 2.901}, "sites": [["Mg", "4g", 0.1761, 0.6761, 0], ["Co", "2a", 0, 0, 0], ["Rh", "2c", 0, 0.5, 0.5], ["Rh", "8j", 0.0712, 0.2151, 0.5], ["B", "4g", 0.3734, 0.8734, 0]], "relaxed_in": "r²SCAN", "starting_structure": "a calculated one from the Materials Cloud three-dimensional crystals database, as copied in the data set Massive Atomic Diversity"}, "values": {"replaces": "Co", "heat_of_solution_from_its_element_eV": -2.49, "chemical_potential_of_the_replaced_atom_for_that_heat_from_its_element_eV": -0.5, "heat_of_solution_at_saturation_eV": -0.3, "change_of_volume_Å3_per_solute_atom": 1.1}, "ground_state": {"method": "r²SCAN", "program": "dft", "energy_above_hull_meV_per_atom": 0, "magnetic_order": "ferromagnetic"}, "notes_on_the_results": {"notes": ["One atom of Ge took the place of one of Co or B or Mg or Rh in a ferromagnetic supercell of 80 atoms that repeats every 11.0 Å, and the atoms were relaxed in the fixed cell. Each of five unlike sites was calculated.", "Its heat of solution on Co is −2.49 eV, counted from Ge (space group Fd-3m), so dissolving it gives off heat. That is for the growth of the host that favours the solute most, with a chemical potential, counted from the element at 0 K, of −0.50 eV for Co, in equilibrium with elemental Rh, solid Mg₂Rh₅B₃ (structure by analogy) and solid Mg₃Rh₅B₂ from the Materials Project. The heat would be −0.22 eV on B, −0.18 eV on Mg, 0.98 eV on Rh2 and 1.98 eV on Rh1, in the growth that favours each. So those differences needn't be site preferences. The Ge prefers the site of Co to that of Mg by 2.54 eV where the host is grown poorest in Co, the site of Co to that of B by 1.77 eV where it is poorest in B, the site of Co to that of Mg by 1.86 eV where it is poorest in Mg, and the site of Co to that of Mg by 2.50 eV where it is poorest in Rh. At saturation the heat on Co is −0.30 eV, with chemical potentials, counted from the elements at 0 K, of −1.74 eV for Ge and −0.05 eV for Co, in equilibrium with solid Mg₂Rh₅GeB₂ from the Materials Project. With little or no cost even then, it may dissolve far beyond the dilute limit, or form a compound that isn't listed.", "With the Ge on Co, relaxing moves the nearest atoms: 8 Rh by 0.01 Å inwards; 2 Co by 0.05 Å outwards. The Ge stays on the site, and as nearest neighbours has 8 Rh at 2.55 Å and 2 Co at 2.95 Å. By the cell's stress and the host's bulk modulus, each atom of Ge would swell the crystal by 1.1 Å³, or 9% of a mean atom's volume. The Ge has next to no moment. It changes the crystal's net moment by −3.89 μB.", "On B the Ge would change the volume by +13.1 Å³, and has 6 Rh at 2.31 to 2.36 Å and 1 Mg at 2.65 Å. On Mg it would change the volume by −0.6 Å³, and has 3 B at 2.61 to 3.00 Å, 10 Rh at 2.67 to 2.92 Å and 2 Mg at 2.91 Å. On Rh2 it would change the volume by +2.3 Å³, and has 2 B at 2.39 Å, 2 Co at 2.46 Å and 4 Rh at 2.69 to 2.85 Å. On Rh1 it would change the volume by +4.4 Å³, and has 4 B at 2.35 Å and 4 Rh at 2.57 Å.", "No site between the atoms was calculated. Each cell was relaxed again after the Ge had been pushed 0.3 Å off its place, so that no symmetry could hold it. That gained no more than 0.02 eV. A lower form may still have been missed. Zero-point motion and the entropy of vibrations are left out."]}, "run_times": {"this_property": ["Choice of a supercell: 3 s on 16 vCPUs (AMD EPYC).", "r²SCAN single point, 8 runs (spin-polarised): from 53 s (20 atoms, 768 k-points) to 26 min (80 atoms, 192 k-points) on 16 vCPUs, summing to 60 min.", "r²SCAN relaxation in a fixed cell, 15 runs (80 atoms, 3×3×3 k-mesh, spin-polarised): from 47 s (4 steps) to 12 min (5 steps) on 16 vCPUs, summing to 85 min.", "Together these used 39 vCPU-hours.", "Its runs, timed or not, include those on the perfect crystal, but not any shared ones behind its elements' energies and its competing phases."]}}